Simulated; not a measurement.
{"material": "amorphous SiO₂/largely crystalline HfO₂ with an oxide layer of 50% Ra and 50% Zr, at 10.9×10¹⁴ cations/cm²", "family": "thinner and thicker dipole layers between amorphous silica and largely crystalline hafnia", "design": {"dopant": "Ra", "codopant": "Zr", "share": 50, "cations": 12}, "added_cations_1e14_per_cm2": {"Ra": 5.44, "Zr": 5.44}, "method": "Learned potentials made this structure. NEP89 quenched the two films, and PET-MAD relaxed them, and then, with every mass set to 25 u, melted the middle of the stack at 5000 K, held it at 3200 K for 4.5 ps, cooled it to 1400 K in 9 ps and then to 100 K, and relaxed it. r²SCAN at 500 eV (PAW, Γ point, dipole correction) then relaxed it for up to 12 steps, towards 0.12 eV/Å. Atoms tagged 0 stayed where the potentials put them, and those tagged 2 moved as one body. The undoped stacks' and crystalline oxides' values were calculated beforehand in the DFT code, with the same PAW files. A threshold shift is the vacuum step of a blank, which is the same stack with a layer of HfO₂, less this stack's. The blank's layer has as many cations as this one. What HSE06 adds to the blank is taken from a blank with eight. No cell was tested for whether bonds still join the silica to the hafnia.", "check_against_measurements": "At this dose the method failed its check. With La, Al and Y, mean shifts from the blank were 0.37 V off, where predicting no shift gives 0.29, though the three came out in the measured order. From the stack with no layer, which wasn't the check's zero, they were 0.20 V off. The measured values were interpolated or scaled from other doses, and the other elements and quantities are unchecked at this one. No measured shift was compared for Ra. No measured shift was compared for Zr.", "limits": "There is no silicon channel, gate metal or fixed charge, and the layer was put at the interface by hand. The potentials have no explicit long-range electrostatics. PET-MAD's energies favour large dipoles more than r²SCAN's do, so it probably exaggerates differences between layers. The slab's free faces can set its gap. The melt's height is fixed by an assumed volume for each oxide, which the added thickness mostly repeats.", "note": "This is one small glass. Its step scatters from glass to glass by 0.6 to 1.2 V, depending on the layer, so only the mean of many is a prediction. A state's shares are as the DFT code divides it among the atoms, and another division would give other shares.", "zero_of_the_shifts": "The blank only adds HfO₂ to HfO₂, which should shift nothing, yet its vacuum step lies 0.41 ± 0.05 V from that of the stack with no layer, for an unknown cause. So the zero of these shifts is unsure by about that much, and those from the blank were mostly more negative than the measured ones.", "threshold_shift_of_all_cells_V": {"mean": -0.946, "standard_error": 0.072, "cells": 127, "mean_from_the_stack_with_no_layer": -0.534}, "r2SCAN": {"vacuum_step_hafnia_less_silica_eV": -1.983, "slab_gap_eV": 3.637, "highest_filled_state_shares": {"O": 0.93, "Si": 0.04, "Hf": 0.0, "Ra": 0.02, "Zr": 0.0}, "lowest_empty_state_shares": {"O": 0.4, "Si": 0.0, "Hf": 0.6, "Ra": 0.0, "Zr": 0.0}, "threshold_shift_V": 0.837, "largest_force_left_eV_per_angstrom": 0.719, "dopants": {"Ra": {"effective_coordination_number": 6.27, "oxygen_bond_angstrom": 2.831, "share_of_its_oxygens_on_Si": 0.33, "share_of_its_oxygens_on_Hf": 0.48}, "Zr": {"effective_coordination_number": 5.34, "oxygen_bond_angstrom": 2.09, "share_of_its_oxygens_on_Si": 0.24, "share_of_its_oxygens_on_Hf": 0.52}}, "Si_O_Si_bridges": 44, "oxygens_on_one_Si": 8, "O_O_bonds": 0}, "structure_from_the_learned_potentials": {"cell_angstrom": [10.5, 10.5, 31.0], "elements": "O Si Si O O Si Si O O Si O O Si O O O O O Si O O O O O O O O O Si O O Si O O O Si Si O O O Si O O O Si O O Si O O Si Si Si O Si O O O O Si O O Si Si Si O Si Si O O O O O O Hf O Hf Hf O O O O Hf Hf O Hf O O O O O O Hf Hf O O Hf Hf O O Hf O O Hf Hf O O O O Hf Hf O O Hf O O Hf O O O O O Hf O O Hf O Hf O Hf O O O O Hf O O O Hf O O O O Hf O Ra O O Zr Ra O O Zr Ra O O O O Zr Ra O O Zr Ra O O O O Zr Zr O Ra O O", "tags": "011101000001011010001111010101010000000011110111101000111001010111011001112211222121221112221211221122122221111211211122121212111222221211221121111111111111111111111111111111", "positions_angstrom": [[0.079, 10.281, 7.599], [8.452, 2.727, 11.659], [4.326, 2.413, 14.715], [0.981, 3.564, 9.733], [1.404, 2.57, 7.396], [6.905, 3.189, 9.063], [5.028, 10.358, 6.964], [2.867, 2.865, 5.285], [10.083, 4.404, 7.619], [9.795, 4.608, 6.008], [2.537, 8.238, 8.368], [4.608, 3.227, 11.885], [1.362, 2.436, 5.774], [8.352, 8.969, 11.438], [4.128, 0.78, 10.904], [9.0, 10.304, 5.44], [8.182, 2.864, 10.053], [5.268, 10.115, 8.543], [1.043, 3.939, 8.195], [8.203, 4.44, 5.656], [8.391, 9.19, 8.92], [5.887, 5.852, 11.681], [10.051, 3.039, 11.911], [0.712, 8.842, 10.18], [4.459, 1.349, 6.66], [10.43, 9.958, 12.452], [0.972, 0.906, 5.384], [6.532, 7.43, 9.819], [0.024, 10.211, 5.962], [1.349, 4.796, 12.013], [4.045, 9.175, 6.431], [3.668, 1.929, 11.982], [6.815, 3.069, 7.44], [0.403, 8.743, 5.441], [2.076, 5.134, 7.801], [9.358, 0.05, 8.652], [3.682, 5.298, 8.023], [0.218, 3.483, 5.247], [10.279, 6.094, 5.558], [7.656, 1.917, 5.321], [5.809, 5.935, 10.083], [0.794, 7.364, 12.35], [6.467, 0.945, 16.656], [2.092, 2.26, 11.73], [0.621, 7.326, 6.181], [4.286, 5.61, 9.526], [7.595, 3.708, 12.6], [5.368, 0.54, 9.886], [6.341, 9.99, 10.662], [2.228, 7.192, 5.97], [1.085, 8.921, 11.814], [4.264, 2.882, 6.132], [7.805, 0.562, 6.186], [8.265, 0.832, 7.731], [9.156, 10.4, 11.538], [5.87, 2.024, 9.531], [5.964, 2.629, 14.468], [6.435, 10.212, 6.181], [4.238, 3.925, 7.389], [1.908, 6.308, 11.672], [4.31, 6.599, 7.269], [1.582, 6.467, 10.057], [3.308, 7.849, 6.979], [1.02, 3.374, 11.311], [1.186, 7.724, 9.078], [9.695, 0.568, 10.128], [7.058, 3.302, 5.869], [7.362, 8.8, 10.113], [2.49, 9.407, 12.275], [5.545, 3.432, 5.252], [0.199, 7.421, 7.765], [8.331, 1.145, 12.189], [9.492, 7.216, 22.161], [4.202, 8.51, 16.382], [4.108, 3.745, 24.227], [0.226, 3.748, 25.702], [5.371, 9.169, 21.658], [3.134, 6.959, 20.587], [5.523, 5.5, 23.744], [2.994, 5.495, 23.939], [2.668, 0.244, 25.75], [3.799, 1.379, 13.538], [6.771, 1.994, 25.328], [0.184, 5.677, 21.556], [8.245, 5.495, 23.939], [6.772, 8.993, 25.328], [4.333, 1.91, 20.095], [1.363, 0.034, 21.508], [9.068, 7.076, 14.653], [7.917, 7.243, 25.751], [5.477, 3.748, 25.699], [5.52, 1.998, 23.742], [3.291, 3.733, 20.257], [1.523, 8.992, 25.329], [6.282, 3.427, 17.426], [6.717, 8.735, 20.351], [1.522, 5.494, 25.33], [4.109, 7.245, 24.228], [9.426, 8.904, 19.984], [7.28, 6.115, 20.377], [1.522, 1.994, 25.327], [0.226, 0.248, 25.701], [9.231, 1.892, 15.934], [9.359, 3.745, 24.227], [9.358, 7.246, 24.228], [0.226, 7.249, 25.704], [0.272, 1.999, 23.744], [9.495, 1.564, 19.903], [9.405, 0.192, 22.086], [7.93, 7.607, 19.111], [5.91, 5.347, 21.605], [2.995, 8.994, 23.939], [0.931, 5.111, 16.807], [7.431, 2.673, 15.893], [7.918, 0.244, 25.75], [1.781, 2.348, 20.483], [8.032, 0.09, 20.109], [4.539, 5.454, 20.091], [2.667, 7.242, 25.752], [2.994, 1.996, 23.938], [3.87, 1.866, 16.166], [8.244, 8.995, 23.939], [2.891, 0.421, 20.33], [2.668, 3.744, 25.753], [2.044, 5.166, 20.908], [9.358, 0.246, 24.226], [6.788, 0.251, 21.802], [5.795, 1.978, 21.574], [4.39, 3.698, 22.045], [4.107, 0.246, 24.226], [5.476, 0.249, 25.7], [0.273, 5.499, 23.745], [8.244, 1.996, 23.938], [5.476, 7.248, 25.703], [0.028, 8.948, 21.643], [0.272, 8.998, 23.743], [10.176, 5.993, 19.631], [4.226, 0.33, 22.069], [6.773, 5.494, 25.329], [5.523, 8.998, 23.744], [4.62, 7.219, 22.053], [3.858, 3.951, 14.47], [7.918, 3.744, 25.752], [0.113, 1.837, 21.529], [1.157, 8.421, 16.872], [4.184, 5.545, 16.66], [5.961, 5.925, 14.591], [1.982, 0.137, 18.575], [5.664, 4.472, 13.101], [9.59, 9.564, 15.204], [3.5, 3.459, 18.302], [9.045, 7.052, 17.437], [7.53, 6.648, 15.745], [8.283, 3.889, 19.14], [2.53, 7.1, 18.655], [6.49, 7.289, 17.631], [6.727, 1.589, 19.589], [3.313, 6.483, 12.349], [0.496, 6.676, 17.821], [10.279, 4.97, 14.272], [4.591, 10.356, 18.229], [6.924, 3.635, 21.511], [2.896, 8.972, 17.777], [1.234, 2.313, 17.121], [9.939, 3.779, 21.9], [3.68, 8.959, 20.278], [7.007, 8.739, 15.356], [7.724, 9.62, 18.267], [6.102, 9.403, 17.005], [5.087, 1.865, 17.997], [6.66, 4.758, 9.37], [4.682, 8.488, 13.122], [1.472, 7.52, 21.516], [8.114, 4.611, 15.866]]}, "structure_after_r2SCAN": {"cell_angstrom": [10.5, 10.5, 31.0], "elements": "O Si Si O O Si Si O O Si O O Si O O O O O Si O O O O O O O O O Si O O Si O O O Si Si O O O Si O O O Si O O Si O O Si Si Si O Si O O O O Si O O Si Si Si O Si Si O O O O O O Hf O Hf Hf O O O O Hf Hf O Hf O O O O O O Hf Hf O O Hf Hf O O Hf O O Hf Hf O O O O Hf Hf O O Hf O O Hf O O O O O Hf O O Hf O Hf O Hf O O O O Hf O O O Hf O O O O Hf O Ra O O Zr Ra O O Zr Ra O O O O Zr Ra O O Zr Ra O O O O Zr Zr O Ra O O", "tags": "011101000001011010001111010101010000000011110111101000111001010111011001112211222121221112221211221122122221111211211122121212111222221211221121111111111111111111111111111111", "positions_angstrom": [[0.079, 10.281, 7.599], [8.28, 2.616, 11.742], [3.756, 2.506, 14.518], [0.856, 3.58, 9.711], [1.404, 2.57, 7.396], [6.851, 3.169, 9.071], [5.028, 10.358, 6.964], [2.867, 2.865, 5.285], [10.083, 4.404, 7.619], [9.795, 4.608, 6.008], [2.537, 8.238, 8.368], [4.229, 3.226, 11.676], [1.362, 2.436, 5.774], [8.354, 8.908, 11.369], [4.037, 0.706, 10.814], [9.0, 10.304, 5.44], [8.047, 2.757, 10.114], [5.268, 10.115, 8.543], [1.043, 3.939, 8.195], [8.203, 4.44, 5.656], [8.377, 9.195, 8.867], [5.894, 5.869, 11.628], [9.892, 2.965, 11.904], [0.611, 8.714, 10.176], [4.459, 1.349, 6.66], [10.435, 9.837, 12.454], [0.972, 0.906, 5.384], [6.51, 7.454, 9.752], [0.024, 10.211, 5.962], [1.193, 4.676, 11.995], [4.045, 9.175, 6.431], [3.424, 1.844, 11.814], [6.815, 3.069, 7.44], [0.403, 8.743, 5.441], [2.076, 5.134, 7.801], [9.358, 0.05, 8.652], [3.682, 5.298, 8.023], [0.218, 3.483, 5.247], [10.279, 6.094, 5.558], [7.656, 1.917, 5.321], [5.837, 5.944, 10.039], [0.849, 7.234, 12.365], [5.913, 1.074, 16.344], [1.834, 2.058, 11.541], [0.621, 7.326, 6.181], [4.302, 5.609, 9.509], [7.422, 3.538, 12.72], [5.332, 0.544, 9.87], [6.348, 10.018, 10.64], [2.228, 7.192, 5.97], [1.062, 8.793, 11.792], [4.264, 2.882, 6.132], [7.805, 0.562, 6.186], [8.265, 0.832, 7.731], [9.184, 10.316, 11.53], [5.749, 2.045, 9.484], [5.348, 2.924, 14.286], [6.435, 10.212, 6.181], [4.238, 3.925, 7.389], [1.871, 6.127, 11.662], [4.31, 6.599, 7.269], [1.64, 6.414, 10.05], [3.308, 7.849, 6.979], [0.841, 3.275, 11.272], [1.194, 7.671, 9.078], [9.713, 0.528, 10.133], [7.058, 3.302, 5.869], [7.353, 8.813, 10.062], [2.535, 9.224, 12.049], [5.545, 3.432, 5.252], [0.199, 7.421, 7.765], [8.298, 0.999, 12.219], [8.873, 7.373, 21.869], [3.701, 8.616, 16.14], [3.494, 3.874, 23.925], [-0.388, 3.877, 25.399], [4.793, 9.291, 21.344], [2.521, 7.093, 20.277], [4.91, 5.629, 23.442], [2.38, 5.624, 23.637], [2.054, 0.373, 25.447], [3.496, 1.347, 13.375], [6.158, 2.123, 25.025], [-0.461, 5.832, 21.203], [7.631, 5.625, 23.637], [6.159, 9.123, 25.025], [3.747, 2.048, 19.8], [0.773, 0.167, 21.211], [8.471, 7.202, 14.38], [7.303, 7.373, 25.449], [4.863, 3.877, 25.397], [4.907, 2.127, 23.44], [2.677, 3.864, 19.942], [0.909, 9.122, 25.026], [5.709, 3.526, 17.173], [6.235, 8.844, 20.149], [0.909, 5.623, 25.027], [3.495, 7.375, 23.926], [8.926, 9.077, 19.684], [6.658, 6.226, 20.111], [0.908, 2.124, 25.025], [-0.387, 0.377, 25.398], [8.689, 2.073, 15.743], [8.746, 3.874, 23.925], [8.745, 7.376, 23.925], [-0.388, 7.379, 25.401], [-0.342, 2.128, 23.441], [8.936, 1.686, 19.605], [8.807, 0.319, 21.803], [7.442, 7.712, 18.875], [5.287, 5.485, 21.291], [2.381, 9.123, 23.637], [0.402, 5.314, 16.538], [6.907, 2.867, 15.603], [7.304, 0.373, 25.448], [1.196, 2.475, 20.218], [7.452, 0.223, 19.828], [3.904, 5.59, 19.791], [2.053, 7.371, 25.45], [2.38, 2.126, 23.636], [3.291, 1.917, 15.944], [7.63, 9.125, 23.637], [2.307, 0.57, 20.031], [2.055, 3.873, 25.45], [1.353, 5.305, 20.45], [8.744, 0.375, 23.924], [6.181, 0.383, 21.535], [5.195, 2.103, 21.264], [3.744, 3.831, 21.76], [3.494, 0.375, 23.924], [4.862, 0.378, 25.398], [-0.34, 5.629, 23.442], [7.631, 2.125, 23.635], [4.862, 7.378, 25.4], [-0.536, 9.092, 21.347], [-0.341, 9.128, 23.441], [9.424, 6.259, 19.334], [3.632, 0.459, 21.786], [6.159, 5.623, 25.026], [4.909, 9.127, 23.442], [4.012, 7.343, 21.766], [3.138, 3.981, 14.241], [7.305, 3.873, 25.449], [-0.481, 1.966, 21.215], [0.637, 8.583, 16.544], [3.626, 5.672, 16.472], [5.416, 6.025, 14.444], [1.457, 0.311, 18.278], [4.928, 4.686, 12.948], [8.987, 9.764, 15.156], [2.904, 3.57, 18.021], [8.537, 7.38, 17.12], [7.037, 6.758, 15.552], [7.702, 3.989, 18.863], [1.94, 7.294, 18.371], [5.989, 7.424, 17.441], [6.155, 1.72, 19.343], [3.333, 6.093, 12.304], [-0.054, 6.884, 17.5], [9.671, 5.055, 13.922], [4.064, 10.466, 17.991], [6.283, 3.771, 21.24], [2.364, 9.136, 17.455], [0.634, 2.511, 16.867], [9.342, 3.917, 21.588], [3.104, 9.089, 20.009], [6.433, 8.86, 15.121], [7.178, 9.765, 18.031], [5.56, 9.529, 16.762], [4.516, 1.992, 17.685], [6.681, 4.759, 9.331], [4.786, 8.464, 12.882], [0.87, 7.616, 21.259], [7.612, 4.773, 15.792]]}, "run_times": ["melt and quench of 2 cells with the learned potential PET-MAD, 64 runs (174 atoms): 2,303 to 6,166 s each on 4 vCPUs (AMD EPYC, Intel Xeon).", "r²SCAN relaxation, 127 runs (174 atoms): 258 to 2,136 s each on 16 vCPUs (AMD EPYC, Intel Xeon).", "HSE06 single point, 4 runs (174 atoms): 678 to 1,135 s each on 16 vCPUs (AMD EPYC)."]}